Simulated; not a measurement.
{"material": "amorphous SiO₂/largely crystalline HfO₂ with an oxide layer of 75% In and 25% Lu", "family": "dipole layers between amorphous silica and largely crystalline hafnia", "design": {"dopant": "In", "codopant": "Lu", "share": 25}, "added_cations_1e14_per_cm2": {"In": 5.44, "Lu": 1.81}, "method": "Learned potentials made this structure. NEP89 quenched the two films, and PET-MAD relaxed them, and then, with every mass set to 25 u, melted the middle of the stack at 5000 K, held it at 3200 K for 4.5 ps, cooled it to 1400 K in 9 ps and then to 100 K, and relaxed it. r²SCAN at 500 eV (PAW, Γ point, dipole correction) then relaxed it for up to 12 steps, towards 0.12 eV/Å. Atoms tagged 0 stayed where the potentials put them, and those tagged 2 moved as one body. The undoped stacks' and crystalline oxides' values were calculated beforehand in the DFT code, with the same PAW files. A threshold shift is the vacuum step of a blank, which is the same stack with a layer of HfO₂, less this stack's.", "check_against_measurements": "This method missed its check: for six elements, differences between mean shifts were 0.32 V off, where 0.25 was allowed and predicting no change gives 0.44. That supports a large change's direction, and not its size. The other quantities are unchecked. No measured shift was compared for In. No measured shift was compared for Lu.", "limits": "There is no silicon channel, gate metal or fixed charge, and the layer was put at the interface by hand. The potentials have no explicit long-range electrostatics. PET-MAD's energies favour large dipoles more than r²SCAN's do, so it probably exaggerates differences between layers. The slab's free faces can set its gap. The melt's height is fixed by an assumed volume for each oxide, which the added thickness mostly repeats.", "note": "This is one small glass. Its step scatters from glass to glass by 0.6 to 1.2 V, depending on the layer, so only the mean of many is a prediction. A state's shares are as the DFT code divides it among the atoms, and another division would give other shares.", "zero_of_the_shifts": "The blank only adds HfO₂ to HfO₂, which should shift nothing, yet its vacuum step lies 0.26 ± 0.05 V from that of the stack with no layer, for an unknown cause. So the zero of these shifts is unsure by about that much, and those from the blank were mostly more negative than the measured ones. This layer's mean shift is negative from the blank and positive from the stack with no layer, so the calculation doesn't show which way it moves a threshold.", "threshold_shift_of_all_cells_V": {"mean": -0.205, "standard_error": 0.072, "cells": 127, "mean_from_the_stack_with_no_layer": 0.057}, "r2SCAN": {"vacuum_step_hafnia_less_silica_eV": -1.98, "slab_gap_eV": 3.11, "highest_filled_state_shares": {"Si": 0.03, "O": 0.95, "Hf": 0.0, "Lu": 0.0, "In": 0.01}, "lowest_empty_state_shares": {"Si": 0.02, "O": 0.52, "Hf": 0.11, "Lu": 0.0, "In": 0.34}, "threshold_shift_V": 0.005, "largest_force_left_eV_per_angstrom": 0.065, "dopants": {"In": {"effective_coordination_number": 4.6, "oxygen_bond_angstrom": 2.128, "share_of_its_oxygens_on_Si": 0.52, "share_of_its_oxygens_on_Hf": 0.52}, "Lu": {"effective_coordination_number": 6.02, "oxygen_bond_angstrom": 2.242, "share_of_its_oxygens_on_Si": 0.46, "share_of_its_oxygens_on_Hf": 0.69}}, "Si_O_Si_bridges": 39, "oxygens_on_one_Si": 18, "O_O_bonds": 0}, "structure_from_the_learned_potentials": {"cell_angstrom": [10.5, 10.5, 29.0], "elements": "Si Si O O O Si O Si Si O O Si O O Si O O O O O O Si O O Si Si Si Si O O O Si O O O O Si O Si O O O O O Si O O O Si O O Si O Si O O Si O O O Si O Si O O O O O Si O Si O O O O Hf O Hf O Hf O O Hf O Hf Hf O O Hf O O O Hf O Hf O Hf O O O Hf O Hf O Hf Hf O Hf O O O O O O O O O O O O Hf O O O O Hf Hf O O Hf O O O Hf Hf Hf O Hf O O Hf O O O O O Lu O In Lu O O In O O O O In In O In O In O", "tags": "01101100010001111011011010111101100111011111110010010011101000001100010021211111222212222112121221111122111221211121212122121212122221222111221111111111111111111111", "positions_angstrom": [[5.265, 9.789, 6.255], [7.514, 5.781, 9.269], [3.07, 4.914, 12.289], [4.364, 3.748, 6.66], [8.639, 5.434, 10.394], [3.519, 3.513, 16.509], [2.082, 4.79, 7.31], [4.171, 7.804, 8.268], [0.012, 1.104, 6.982], [3.287, 9.695, 11.947], [4.382, 6.175, 7.987], [0.307, 8.926, 5.99], [2.952, 1.602, 7.465], [1.034, 0.277, 14.129], [8.902, 8.694, 11.397], [0.446, 2.759, 13.808], [6.35, 5.738, 12.769], [5.263, 8.869, 7.632], [10.003, 3.728, 11.577], [5.129, 2.993, 16.448], [6.665, 4.502, 8.78], [3.62, 8.228, 11.396], [1.766, 2.928, 9.203], [0.81, 10.486, 6.093], [0.935, 1.408, 12.967], [8.231, 9.89, 6.227], [1.801, 5.852, 12.084], [6.389, 6.962, 11.697], [5.202, 3.263, 13.692], [2.423, 1.685, 12.386], [0.596, 0.721, 8.48], [8.21, 0.609, 16.362], [2.808, 2.079, 16.476], [3.448, 6.298, 5.619], [4.139, 8.991, 5.329], [10.074, 8.706, 12.54], [3.4, 0.745, 11.522], [7.792, 2.286, 9.694], [2.056, 1.378, 8.798], [2.399, 7.371, 12.024], [9.318, 8.18, 9.871], [6.69, 5.306, 15.541], [6.456, 6.724, 10.096], [7.26, 2.17, 12.876], [10.131, 4.822, 10.341], [4.907, 1.228, 11.847], [1.498, 8.148, 5.199], [10.365, 4.466, 8.786], [10.229, 4.075, 13.177], [6.758, 9.815, 5.568], [2.825, 8.132, 7.41], [6.424, 3.088, 9.538], [8.307, 6.558, 8.079], [2.994, 7.885, 5.802], [3.811, 8.103, 9.802], [2.947, 0.711, 9.955], [5.751, 2.526, 12.334], [8.932, 0.849, 6.618], [3.766, 4.397, 17.944], [9.318, 9.075, 5.301], [3.603, 5.219, 6.88], [0.397, 2.699, 6.871], [4.455, 2.186, 7.266], [5.073, 0.924, 6.429], [5.808, 3.463, 11.013], [0.915, 5.731, 10.721], [5.297, 2.321, 8.665], [10.45, 8.149, 7.408], [1.056, 3.74, 7.98], [5.065, 7.824, 12.019], [9.045, 8.014, 8.238], [8.076, 9.159, 7.66], [2.09, 5.695, 23.741], [7.318, 4.183, 18.279], [9.086, 5.695, 23.738], [9.166, 8.368, 18.383], [9.128, 7.006, 19.867], [1.982, 8.735, 18.245], [2.997, 7.32, 17.079], [7.378, 0.382, 19.628], [9.079, 2.886, 23.797], [2.084, 0.444, 23.747], [0.337, 1.736, 23.375], [0.34, 0.483, 21.792], [9.327, 3.302, 18.198], [9.092, 9.574, 22.278], [9.09, 0.446, 23.749], [0.336, 3.209, 21.989], [3.838, 6.985, 23.374], [2.907, 4.625, 15.505], [4.561, 6.947, 14.824], [5.587, 8.135, 23.801], [7.34, 5.831, 19.48], [5.583, 0.444, 23.734], [3.33, 8.432, 15.344], [7.345, 0.478, 21.791], [2.088, 4.322, 22.27], [9.274, 4.501, 19.979], [8.738, 1.86, 19.561], [2.154, 9.994, 20.061], [5.432, 3.202, 18.558], [8.867, 4.367, 14.023], [9.083, 4.32, 22.272], [7.324, 5.731, 21.791], [0.403, 5.851, 19.582], [3.998, 0.41, 19.675], [3.529, 10.16, 17.877], [5.58, 4.324, 22.274], [2.09, 2.887, 23.798], [0.352, 7.279, 17.9], [2.088, 8.137, 23.799], [5.935, 1.229, 18.407], [2.241, 7.124, 19.627], [5.662, 9.84, 20.181], [7.342, 8.455, 21.989], [3.901, 2.305, 19.496], [5.583, 5.693, 23.752], [8.957, 9.671, 20.108], [3.826, 0.476, 21.786], [3.836, 10.324, 14.897], [5.588, 9.566, 22.27], [5.58, 2.885, 23.798], [1.574, 9.392, 16.225], [3.839, 8.451, 21.981], [5.282, 8.873, 16.452], [3.832, 1.735, 23.367], [3.684, 5.715, 19.645], [3.835, 3.199, 21.973], [2.0, 4.606, 20.147], [7.337, 6.984, 23.375], [0.34, 8.455, 21.979], [0.342, 5.732, 21.786], [7.33, 3.205, 21.979], [0.052, 8.854, 14.474], [0.34, 6.988, 23.369], [2.089, 9.573, 22.272], [3.842, 5.728, 21.79], [4.937, 0.305, 16.375], [10.456, 1.016, 11.793], [9.494, 10.484, 15.614], [7.333, 1.738, 23.37], [9.093, 8.135, 23.801], [8.008, 10.159, 17.726], [5.544, 4.489, 20.171], [8.441, 2.26, 16.598], [0.248, 4.777, 17.718], [7.031, 3.179, 14.986], [5.403, 6.554, 18.829], [1.071, 0.94, 16.192], [0.183, 0.735, 19.657], [0.223, 9.724, 18.281], [0.328, 1.961, 17.907], [7.959, 6.291, 14.142], [9.129, 7.641, 15.105], [6.787, 0.769, 15.571], [1.55, 7.433, 14.72], [7.663, 7.103, 17.842], [5.811, 6.878, 16.72], [1.411, 6.019, 16.314], [8.005, 9.985, 11.235], [4.436, 5.216, 13.755], [7.846, 7.588, 12.156], [8.548, 1.419, 11.341], [0.652, 5.424, 13.234]]}, "structure_after_r2SCAN": {"cell_angstrom": [10.5, 10.5, 29.0], "elements": "Si Si O O O Si O Si Si O O Si O O Si O O O O O O Si O O Si Si Si Si O O O Si O O O O Si O Si O O O O O Si O O O Si O O Si O Si O O Si O O O Si O Si O O O O O Si O Si O O O O Hf O Hf O Hf O O Hf O Hf Hf O O Hf O O O Hf O Hf O Hf O O O Hf O Hf O Hf Hf O Hf O O O O O O O O O O O O Hf O O O O Hf Hf O O Hf O O O Hf Hf Hf O Hf O O Hf O O O O O Lu O In Lu O O In O O O O In In O In O In O", "tags": "01101100010001111011011010111101100111011111110010010011101000001100010021211111222212222112121221111122111221211121212122121212122221222111221111111111111111111111", "positions_angstrom": [[5.265, 9.789, 6.255], [7.513, 5.78, 9.254], [3.112, 4.781, 12.065], [4.364, 3.748, 6.66], [8.619, 5.416, 10.396], [3.622, 3.296, 16.272], [2.082, 4.79, 7.31], [4.171, 7.804, 8.268], [0.012, 1.104, 6.982], [3.266, 9.632, 11.902], [4.382, 6.175, 7.987], [0.307, 8.926, 5.99], [2.952, 1.602, 7.465], [1.088, 0.121, 13.934], [8.928, 8.662, 11.372], [0.453, 2.592, 13.708], [6.398, 5.667, 12.64], [5.263, 8.869, 7.632], [10.011, 3.671, 11.516], [5.23, 2.775, 16.22], [6.665, 4.502, 8.78], [3.657, 8.175, 11.382], [1.765, 2.927, 9.205], [0.81, 10.486, 6.093], [1.016, 1.295, 12.823], [8.231, 9.89, 6.227], [1.857, 5.754, 12.025], [6.421, 6.952, 11.652], [5.263, 3.09, 13.571], [2.53, 1.636, 12.354], [0.596, 0.721, 8.48], [8.26, 0.404, 16.121], [2.951, 1.838, 16.251], [3.448, 6.298, 5.619], [4.139, 8.991, 5.329], [10.148, 8.578, 12.444], [3.462, 0.67, 11.464], [7.841, 2.257, 9.579], [2.056, 1.378, 8.798], [2.493, 7.262, 12.033], [9.322, 8.168, 9.852], [6.718, 5.152, 15.378], [6.471, 6.76, 10.048], [7.366, 2.069, 12.754], [10.112, 4.82, 10.327], [5.0, 1.084, 11.73], [1.498, 8.148, 5.199], [10.365, 4.466, 8.786], [10.286, 3.949, 13.118], [6.758, 9.815, 5.568], [2.825, 8.132, 7.41], [6.468, 3.062, 9.484], [8.307, 6.558, 8.079], [2.994, 7.885, 5.802], [3.815, 8.071, 9.796], [2.968, 0.679, 9.917], [5.847, 2.374, 12.226], [8.932, 0.849, 6.618], [3.868, 4.188, 17.688], [9.318, 9.075, 5.301], [3.603, 5.219, 6.88], [0.397, 2.699, 6.871], [4.455, 2.186, 7.266], [5.073, 0.924, 6.429], [5.873, 3.383, 10.971], [0.864, 5.757, 10.738], [5.297, 2.321, 8.665], [10.45, 8.149, 7.408], [1.056, 3.74, 7.98], [5.115, 7.831, 12.004], [9.045, 8.014, 8.238], [8.076, 9.159, 7.66], [2.167, 5.46, 23.469], [7.411, 3.971, 18.017], [9.162, 5.459, 23.466], [9.227, 8.107, 18.04], [9.209, 6.767, 19.557], [2.058, 8.519, 18.0], [3.1, 7.115, 16.851], [7.456, 0.127, 19.36], [9.155, 2.65, 23.525], [2.161, 0.209, 23.475], [0.413, 1.501, 23.103], [0.417, 0.247, 21.52], [9.4, 3.074, 17.976], [9.169, 9.338, 22.006], [9.167, 0.21, 23.477], [0.412, 2.974, 21.717], [3.914, 6.749, 23.102], [2.976, 4.38, 15.264], [4.586, 6.724, 14.63], [5.664, 7.899, 23.529], [7.407, 5.61, 19.219], [5.66, 0.209, 23.462], [3.406, 8.255, 15.09], [7.422, 0.242, 21.519], [2.165, 4.087, 21.998], [9.35, 4.258, 19.746], [8.806, 1.61, 19.308], [2.232, 9.755, 19.801], [5.53, 2.978, 18.311], [8.943, 4.271, 13.971], [9.16, 4.085, 22.0], [7.4, 5.496, 21.519], [0.474, 5.624, 19.31], [4.084, 0.194, 19.408], [3.598, 9.948, 17.625], [5.657, 4.089, 22.002], [2.167, 2.651, 23.526], [0.447, 7.039, 17.613], [2.164, 7.901, 23.528], [6.021, 1.012, 18.162], [2.29, 6.889, 19.38], [5.731, 9.605, 19.919], [7.419, 8.22, 21.717], [4.003, 2.089, 19.25], [5.66, 5.457, 23.48], [9.018, 9.408, 19.827], [3.902, 0.24, 21.514], [3.89, 10.148, 14.639], [5.665, 9.331, 21.998], [5.657, 2.649, 23.526], [1.668, 9.217, 16.0], [3.915, 8.216, 21.709], [5.332, 8.713, 16.195], [3.909, 1.5, 23.095], [3.745, 5.496, 19.399], [3.911, 2.964, 21.701], [2.077, 4.371, 19.876], [7.414, 6.749, 23.104], [0.417, 8.22, 21.707], [0.419, 5.497, 21.514], [7.407, 2.969, 21.707], [0.124, 8.7, 14.358], [0.417, 6.753, 23.097], [2.166, 9.337, 22.0], [3.918, 5.493, 21.518], [4.978, 0.151, 16.11], [10.611, 0.968, 11.57], [9.574, 10.312, 15.409], [7.41, 1.503, 23.098], [9.169, 7.899, 23.529], [8.066, 9.928, 17.46], [5.641, 4.261, 19.911], [8.508, 2.042, 16.387], [0.295, 4.549, 17.474], [7.117, 3.038, 14.838], [5.451, 6.358, 18.632], [1.176, 0.768, 15.979], [0.234, 0.468, 19.392], [0.283, 9.474, 18.014], [0.428, 1.755, 17.69], [7.996, 6.19, 14.064], [9.185, 7.525, 15.058], [6.848, 0.568, 15.33], [1.604, 7.262, 14.541], [7.667, 6.891, 17.599], [5.774, 6.704, 16.532], [1.513, 5.79, 16.057], [8.073, 9.984, 11.284], [4.498, 5.022, 13.528], [7.864, 7.575, 12.137], [8.683, 1.398, 11.189], [0.781, 5.236, 13.216]]}, "run_times": ["melt and quench of 2 cells with the learned potential PET-MAD, 64 runs (164 atoms): 2,206 to 5,253 s each on 4 vCPUs (AMD EPYC, Intel Xeon).", "r²SCAN relaxation, 128 runs (164 atoms): 121 to 874 s each on 16 vCPUs (AMD EPYC, Intel Xeon).", "HSE06 single point, 4 runs (164 atoms): 380 to 559 s each on 16 vCPUs (AMD EPYC)."]}